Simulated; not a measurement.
{"formula": "Pa2O4Te", "space_group": "R-3m", "property": "effective masses", "method": {"name": "r²SCAN without spin–orbit coupling or phonons, as the bare bands' conductivity masses, averaged over each edge's carriers at 300 K", "program": "The DFT code and BoltzTraP2 26.3.1", "known_error": "Our tests don't cover masses that fail their checks, or that are from a gap under 0.1 eV."}, "notes": ["Carrier masses, by BoltzTraP2 on the DFT code's bands in r²SCAN without spin–orbit coupling, whose gap is 0.10 eV. They are averaged over the carriers in all of a band edge's valleys at 300 K, with one relaxation time. Below, k is in the reciprocal axes of the conventional cell. The figures in these notes are only a guide, and aren't given as values.", "In reality an actinide's 5f bands are much changed by spin–orbit coupling and by correlation, which are left out, so the figures for any edge that is made of them are only a rough guide.", "The remaining notes are on the crystal's structure and ground state.", "Few compounds of Pa have been made, so a missing competing phase is likelier than usual.", "Where empty 5f levels set the gap, that in r²SCAN can be far narrower than a hybrid functional's, and we haven't tested it against measurement."], "caution": "Some of these results are doubtful; see the notes after them.", "structure": {"cell": {"a": 3.89, "c": 24.556}, "sites": [["Pa", "6c", 0, 0, 0.23], ["O", "6c", 0, 0, 0.1404], ["O", "6c", 0, 0, 0.4289], ["Te", "3a", 0, 0, 0]], "relaxed_in": "r²SCAN", "starting_structure": "a calculated one from the Alexandria database"}, "values": {"electron_mass_mₑ": null, "hole_mass_mₑ": null}, "ground_state": {"method": "r²SCAN", "program": "dft", "energy_above_hull_meV_per_atom": 0, "magnetic_order": "none"}, "notes_on_the_results": {"notes": ["Electrons, whose edge lies at a point near k = (0.23, 0.23, 0): 11.3 mₑ in the ab plane and 4.59 along c, with a harmonic mean of 7.61. Their density-of-states mass, with all bands and valleys, is 33.3 mₑ. At the edge's own wavevector, the next band lies 0.07 eV higher. Among the states within 0.1 eV of the edge, that vertical distance falls to zero.", "Holes, whose edge lies at Γ: 0.25 mₑ in the ab plane and 1.65 along c, with a harmonic mean of 0.35. Their density-of-states mass, with all bands and valleys, is 0.91 mₑ. Two bands meet at the edge, to within 5 meV.", "With a gap under 0.1 eV the masses are unsure, since a slight error in the levels could close it, or change a light mass greatly.", "The remaining notes are on the crystal's structure and ground state.", "Spin–orbit coupling takes the ground state's density of states at the Fermi level from 0.00 to 0.64 per eV per atom."]}, "run_times": {"this_property": ["r²SCAN single point with band energies, 4 runs (7 atoms, 400 k-points): from 11 s (bands at 2 k-points) to 32 s (bands at 212 k-points) on 4 vCPUs (Intel Xeon), summing to 76 s.", "r²SCAN single point with band energies, 3 runs (7 atoms, 400 k-points): from 7 s (bands at 320 k-points) to 11 s (bands at 290 k-points) on 16 vCPUs (Intel Xeon), summing to 28 s.", "BoltzTraP2, band interpolation and Boltzmann transport (7 atoms, 9 bands, 698 irreducible k-points): 48 s on 4 vCPUs (AMD EPYC).", "Together these used 16 vCPU-minutes."]}}